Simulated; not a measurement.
{"formula": "ThOs4P12", "space_group": "Im-3", "property": "Mössbauer parameters", "of": {"nucleus": "189Os"}, "method": {"name": "r²SCAN", "program": "dft", "known_error": "These runs use's own PAW data, which differ from the ground state's."}, "notes": ["The parameters are for atoms at rest. Velocities are for the γ ray of 36.2 keV. The coupling is eQVzz, for the ground level's tabulated quadrupole moment Q of +860 mb (Stone, IAEA, INDC(NDS)-0833, 2021).", "The isomer shift is against a source of ¹⁸⁹Ir, from the density at the nucleus by a straight line that is fitted to the measured shifts of 5 sites. So few sites, none of them in an alloy, make the known error itself unsure, and three of them are complex ions, which we calculated in salts of our own choice. We haven't compared this nucleus's calculated couplings with measured ones.", "Spin–orbit coupling is left out, which can move the gradients at and beside Th and Os. In our tests it moved some heavy elements' by next to nothing, and Bi's in Bi₂Se₃ by over half."], "caution": "The crystal's structure or ground state is in some doubt; see the notes after the results.", "structure": {"cell": {"a": 8.102}, "sites": [["Th", "2a", 0, 0, 0], ["Os", "8c", 0.25, 0.25, 0.25], ["P", "24g", 0, 0.1436, 0.3551]], "relaxed_in": "r²SCAN", "starting_structure": "a calculated one from the Alexandria database"}, "values": {"sites": {"Os": {"isomer_shift_mm_per_s": -0.03, "quadrupole_coupling_mm_per_s": 6.72, "Vzz_1e21_V_per_m2": 9.43, "asymmetry": 0, "Vzz_axis": "along ⟨111⟩"}}}, "ground_state": {"method": "r²SCAN", "program": "dft", "energy_above_hull_meV_per_atom": 0, "magnetic_order": "none"}, "notes_on_the_results": {"notes": ["By Löwdin's projections in the DFT code, Os's d orbitals hold 7.18 electrons, and dxy + dx²−y² − (dxz + dyz)/2 − dz² is +0.03, with z along the axis of Vzz. These counts move charge from anions to cations, so they compare only between sites with like neighbours, and to about 0.03 electron. A positive imbalance makes Vzz more positive, but uneven p orbitals, which aren't counted, often outweigh it.", "The remaining notes are on the crystal's structure and ground state.", "In r²SCAN, a gap as narrow as this crystal's is often half the real one, or less."]}, "run_times": {"this_property": ["r²SCAN single point with electric field gradients (17 atoms, 6×6×6 k-mesh): 19 s on 4 vCPUs (Intel Xeon).", "r²SCAN single point (17 atoms, 6×6×6 k-mesh): 20 s on 4 vCPUs (Intel Xeon).", "Together these used 2.6 vCPU-minutes."]}}